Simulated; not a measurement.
{"formula": "Al8SiO14", "space_group": "Pmc2_1", "property": "vacancy", "of": {"defect": "O vacancy", "site": ["O", "2a", 0, 0.3426, 0.9605], "charge": 0}, "method": {"name": "r²SCAN supercell, relaxed in a fixed cell", "program": "dft", "known_error": "In 25 pure metals the vacancy's energy was 0.3 eV from the measured one on average and up to 1.1 eV off, and O's in twelve oxides 0.8 eV and up to 1.9; no alloy or metallic compound was checked, and of magnetic compounds only two oxides, whose O vacancies were 0.3 and 0.9 eV too high."}, "notes": ["It is in a supercell of 184 atoms that repeats every 9.7 Å.", "In the compound the chemical potential of O is at most its element's, and wherever it is lower, the vacancy costs less by as much.", "Only the neutral defect was calculated, though in a crystal with a gap a charged one may cost less.", "An element's sites are numbered in the order in which the structure lists them.", "The remaining notes are on the crystal's structure and ground state.", "The gap in r²SCAN is typically 20 to 30% too narrow, by our tests."], "structure": {"cell": {"a": 2.938, "b": 7.688, "c": 22.99}, "sites": [["Al", "2a", 0, -0.003, 0], ["Al", "2a", 0, 0.0632, 0.1306], ["Al", "2a", 0, 0.1047, 0.7964], ["Al", "2a", 0, 0.4414, 0.6987], ["Al", "2a", 0, 0.4845, 0.825], ["Al", "2b", 0.5, 0.2684, 0.5858], ["Al", "2b", 0.5, 0.2302, 0.2442], ["Al", "2b", 0.5, 0.2459, 0.9108], ["Si", "2a", 0, 0.3737, 0.0292], ["O", "2a", 0, 0.1611, 0.8708], ["O", "2a", 0, 0.1587, 0.1964], ["O", "2a", 0, 0.2028, 0.5352], ["O", "2a", 0, 0.1802, 0.0597], ["O", "2a", 0, 0.3202, 0.7657], ["O", "2a", 0, 0.3447, 0.6295], ["O", "2a", 0, 0.3165, 0.2896], ["O", "2a", 0, 0.3426, 0.9605], ["O", "2b", 0.5, 0.0059, 0.2797], ["O", "2b", 0.5, 0.0523, 0.6199], ["O", "2b", 0.5, 0.0488, 0.964], ["O", "2b", 0.5, 0.4492, 0.8653], ["O", "2b", 0.5, 0.4409, 0.2008], ["O", "2b", 0.5, 0.4699, 0.0471]], "relaxed_in": "r²SCAN", "starting_structure": "a calculated one from the Materials Project"}, "values": {"formation_energy_with_its_atom_put_in_its_element_eV": 5.9, "the_same_with_no_atom_moved_eV": 6.51, "element_as": "O₂ molecules", "change_of_net_moment_muB": 0.0}, "ground_state": {"method": "r²SCAN", "program": "dft", "energy_above_hull_meV_per_atom": 104, "magnetic_order": "none"}, "notes_on_the_results": {"notes": ["Of the sites that DFT relaxed, the cheapest is O8.", "Relaxing moves the nearest atom, Si, by 0.25 Å inwards.", "The crystal's gap in r²SCAN is 4.04 eV, and the vacancy leaves no level deep in it, and no free electrons or holes. Its filled levels lie up to about 0.2 eV above the valence band, so any electrons that it frees lie there or lower.", "A learned potential (PET-OMat) gave DFT its first guesses, and found no other low minimum by pushing the atoms around this vacancy. Also relaxed: O4, 0.24 eV higher (its largest move is Al's 0.67 Å and its shortest new contact is Al–Si at 2.73 Å); O2, 0.32 eV higher (its largest move is Al's 0.31 Å and its highest filled level lies about 1.9 eV above the valence band); O13, 0.38 eV higher (its largest move is Al's 0.18 Å and its highest filled level lies about 1.7 eV above the valence band); O11, 0.54 eV higher; O14, 0.57 eV higher; O10, 0.60 eV higher; O3, 0.66 eV higher; O7, 0.87 eV higher. Further sites were relaxed only with that potential, which puts O9, O12, O1 and 2 more higher, though it can misrank them."]}, "run_times": {"this_property": ["Choice of a supercell: 1 s on 16 vCPUs (Intel Xeon).", "The learned potential PET-OMat, relaxations of a supercell with a vacancy (183 atoms, 14 defect positions): 6.6 min on 16 vCPUs (AMD EPYC).", "r²SCAN relaxation in a fixed cell, 13 runs (4 k-points): from 31 s (183 atoms, 12 steps) to 1.8 min (184 atoms, 7 steps) on 16 vCPUs, summing to 16 min.", "r²SCAN single point, 34 runs (183 atoms): from 26 s to 1.8 min (both of those: 4 k-points, spin-polarised) on 16 vCPUs, summing to 34 min.", "r²SCAN single point, 2 runs (46 atoms): 72 s (32 k-points) and 1.8 min (16 k-points) on 4 vCPUs (Intel Xeon).", "Together these used 15 vCPU-hours.", "Its runs, timed or not, include those on the perfect crystal, but not any shared ones behind its element's energy."]}}